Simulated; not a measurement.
{"material": "amorphous SiO₂/largely crystalline HfO₂ with an oxide layer of 75% Y and 25% Tl", "family": "dipole layers between amorphous silica and largely crystalline hafnia", "design": {"dopant": "Tl", "codopant": "Y", "share": 75}, "added_cations_1e14_per_cm2": {"Tl": 1.81, "Y": 5.44}, "method": "Learned potentials made this structure. NEP89 quenched the two films, and PET-MAD relaxed them, and then, with every mass set to 25 u, melted the middle of the stack at 5000 K, held it at 3200 K for 4.5 ps, cooled it to 1400 K in 9 ps and then to 100 K, and relaxed it. r²SCAN at 500 eV (PAW, Γ point, dipole correction) then relaxed it for up to 12 steps, towards 0.12 eV/Å. Atoms tagged 0 stayed where the potentials put them, and those tagged 2 moved as one body. The undoped stacks' and crystalline oxides' values were calculated beforehand in the DFT code, with the same PAW files. A threshold shift is the vacuum step of a blank, which is the same stack with a layer of HfO₂, less this stack's.", "check_against_measurements": "This method missed its check: for six elements, differences between mean shifts were 0.32 V off, where 0.25 was allowed and predicting no change gives 0.44. That supports a large change's direction, and not its size. The other quantities are unchecked. No measured shift was compared for Tl. Measured with Y alone, in other stacks: −0.14 V for 0.1 nm of its oxide, and −0.22 V for 0.7 nm (Zheng et al., IEEE Transactions on Electron Devices, 2022).", "limits": "There is no silicon channel, gate metal or fixed charge, and the layer was put at the interface by hand. The potentials have no explicit long-range electrostatics. PET-MAD's energies favour large dipoles more than r²SCAN's do, so it probably exaggerates differences between layers. The slab's free faces can set its gap. The melt's height is fixed by an assumed volume for each oxide, which the added thickness mostly repeats.", "note": "This is one small glass. Its step scatters from glass to glass by 0.6 to 1.2 V, depending on the layer, so only the mean of many is a prediction. A state's shares are as the DFT code divides it among the atoms, and another division would give other shares.", "zero_of_the_shifts": "The blank only adds HfO₂ to HfO₂, which should shift nothing, yet its vacuum step lies 0.26 ± 0.05 V from that of the stack with no layer, for an unknown cause. So the zero of these shifts is unsure by about that much, and those from the blank were mostly more negative than the measured ones.", "threshold_shift_of_all_cells_V": {"mean": -0.614, "standard_error": 0.071, "cells": 126, "mean_from_the_stack_with_no_layer": -0.345}, "r2SCAN": {"vacuum_step_hafnia_less_silica_eV": -1.072, "slab_gap_eV": 4.265, "highest_filled_state_shares": {"O": 0.67, "Si": 0.02, "Hf": 0.03, "Tl": 0.28, "Y": 0.01}, "lowest_empty_state_shares": {"O": 0.41, "Si": 0.0, "Hf": 0.58, "Tl": 0.01, "Y": 0.0}, "threshold_shift_V": -0.834, "largest_force_left_eV_per_angstrom": 0.157, "dopants": {"Tl": {"effective_coordination_number": 5.42, "oxygen_bond_angstrom": 2.828, "share_of_its_oxygens_on_Si": 0.73, "share_of_its_oxygens_on_Hf": 0.36}, "Y": {"effective_coordination_number": 5.37, "oxygen_bond_angstrom": 2.261, "share_of_its_oxygens_on_Si": 0.44, "share_of_its_oxygens_on_Hf": 0.72}}, "Si_O_Si_bridges": 42, "oxygens_on_one_Si": 12, "O_O_bonds": 0}, "structure_from_the_learned_potentials": {"cell_angstrom": [10.5, 10.5, 29.0], "elements": "O O O O O Si O Si O O O O Si O Si O Si O Si O O O O Si O Si Si Si O Si O O O Si O Si Si O Si Si O O Si O O Si O Si O O O O O O O Si Si O O O O Si O O O O O O Si O O Si O Hf O O O O Hf Hf O O Hf O O Hf O O Hf O Hf O O O O O Hf O Hf O O O O O O O Hf O O O Hf Hf Hf O O Hf O Hf Hf O O O Hf Hf Hf O O O O O O Hf Hf Hf O O Hf O O O O O O Hf O O Tl Y O Y Y O Y O Tl O O O Y O O Y", "tags": "000101110101011001100000000101101110000000101101110011000101111110111101122221211211221121212222121122221221211221121212221111222112111211111212111111111111111111", "positions_angstrom": [[1.98, 3.914, 7.901], [7.871, 2.614, 8.019], [5.545, 5.747, 6.523], [5.527, 8.476, 10.524], [4.013, 0.08, 5.943], [1.166, 0.102, 12.166], [3.427, 5.087, 10.342], [1.986, 5.15, 11.101], [9.98, 6.447, 5.141], [7.994, 3.353, 12.614], [4.756, 4.007, 8.291], [9.309, 1.196, 14.129], [0.583, 4.335, 8.631], [7.4, 9.82, 9.534], [4.267, 9.135, 11.292], [0.914, 9.46, 8.881], [7.845, 2.907, 6.404], [1.581, 3.907, 12.061], [2.194, 10.269, 9.444], [8.814, 4.104, 5.883], [8.344, 1.584, 5.569], [6.611, 7.559, 8.2], [1.002, 4.284, 5.488], [5.262, 9.753, 6.559], [1.362, 9.98, 6.367], [8.335, 0.04, 6.091], [10.143, 5.045, 5.982], [7.548, 0.503, 10.659], [5.351, 8.254, 5.936], [4.89, 3.39, 14.148], [10.085, 10.233, 12.123], [2.798, 0.661, 8.195], [5.932, 4.338, 10.746], [8.894, 10.377, 13.245], [8.618, 9.121, 14.179], [9.176, 7.733, 5.78], [5.084, 4.227, 6.721], [10.095, 8.07, 7.076], [2.203, 3.553, 6.313], [0.196, 9.522, 7.432], [6.27, 3.27, 6.153], [4.989, 9.603, 8.146], [4.915, 1.699, 11.408], [9.394, 0.018, 7.346], [8.799, 1.472, 10.272], [4.564, 4.028, 9.906], [2.123, 1.965, 6.008], [2.914, 8.596, 13.742], [7.629, 0.038, 12.206], [5.108, 2.545, 12.758], [6.756, 10.362, 6.43], [8.835, 9.25, 5.162], [4.117, 8.312, 12.673], [6.276, 1.481, 10.56], [10.26, 2.956, 8.804], [2.582, 0.539, 6.595], [6.294, 7.138, 6.653], [3.122, 9.137, 10.136], [7.734, 7.048, 5.972], [5.488, 7.86, 16.138], [8.417, 4.135, 10.21], [7.393, 4.408, 11.506], [4.714, 2.183, 15.249], [1.823, 6.426, 12.044], [1.624, 0.622, 10.693], [10.331, 5.324, 7.584], [4.012, 2.562, 10.383], [0.822, 5.203, 9.944], [8.759, 2.802, 9.34], [1.434, 1.339, 13.126], [3.7, 4.014, 5.905], [6.143, 8.86, 9.086], [9.254, 4.801, 19.058], [1.732, 7.341, 22.331], [5.229, 0.658, 23.859], [10.481, 0.972, 22.032], [5.228, 3.465, 23.796], [7.325, 7.805, 18.028], [8.732, 2.091, 22.326], [1.935, 1.134, 18.315], [6.2, 4.165, 14.656], [1.729, 0.658, 23.854], [8.11, 5.006, 14.3], [9.087, 9.877, 19.576], [5.233, 8.718, 23.805], [5.232, 7.342, 22.335], [1.783, 9.246, 12.763], [8.608, 3.402, 15.627], [3.482, 10.007, 23.43], [1.802, 7.545, 20.23], [10.483, 10.009, 23.428], [1.748, 2.11, 20.177], [3.481, 0.973, 22.038], [8.732, 5.906, 23.856], [5.226, 5.905, 23.858], [6.985, 8.75, 21.853], [10.024, 2.014, 16.024], [10.481, 6.225, 22.036], [8.332, 1.038, 18.738], [5.986, 10.438, 16.103], [1.73, 5.905, 23.852], [3.481, 6.225, 22.036], [1.728, 3.465, 23.791], [6.98, 6.226, 22.043], [7.532, 5.764, 12.387], [3.474, 3.495, 21.841], [10.478, 4.754, 23.421], [3.648, 10.431, 18.215], [10.481, 8.745, 21.85], [4.874, 4.927, 19.479], [0.079, 3.565, 19.728], [3.477, 4.755, 23.422], [5.23, 2.091, 22.329], [8.646, 2.397, 20.222], [6.985, 2.505, 18.118], [6.982, 10.008, 23.434], [3.106, 2.686, 17.95], [1.73, 2.09, 22.323], [7.184, 8.803, 19.79], [1.734, 8.716, 23.8], [8.73, 3.467, 23.795], [10.476, 3.496, 21.838], [8.625, 6.207, 17.809], [4.337, 9.422, 16.513], [0.007, 8.402, 19.684], [1.308, 0.87, 16.382], [6.979, 3.499, 21.843], [6.981, 0.976, 22.045], [8.733, 8.717, 23.808], [2.411, 7.35, 14.611], [3.491, 7.908, 17.864], [6.979, 4.756, 23.427], [6.659, 3.748, 19.627], [3.243, 8.83, 19.589], [6.674, 10.476, 18.992], [8.736, 0.659, 23.856], [3.386, 3.614, 19.689], [10.21, 7.492, 17.946], [9.991, 5.072, 13.628], [6.908, 5.16, 18.097], [10.395, 2.179, 18.133], [3.49, 8.749, 21.849], [8.727, 7.41, 20.248], [8.732, 7.344, 22.336], [3.285, 9.801, 14.834], [1.412, 9.864, 19.267], [9.788, 7.239, 11.406], [1.691, 5.351, 13.959], [3.456, 4.09, 14.183], [5.29, 6.606, 18.054], [6.738, 2.085, 16.047], [8.345, 6.39, 15.794], [2.58, 1.834, 14.879], [0.818, 3.17, 14.948], [0.502, 8.669, 15.882], [5.197, 2.486, 20.234], [4.376, 0.21, 11.744], [5.244, 7.925, 19.986], [10.247, 2.972, 12.854], [1.689, 4.665, 19.589], [8.57, 0.661, 16.725], [7.457, 8.848, 15.988]]}, "structure_after_r2SCAN": {"cell_angstrom": [10.5, 10.5, 29.0], "elements": "O O O O O Si O Si O O O O Si O Si O Si O Si O O O O Si O Si Si Si O Si O O O Si O Si Si O Si Si O O Si O O Si O Si O O O O O O O Si Si O O O O Si O O O O O O Si O O Si O Hf O O O O Hf Hf O O Hf O O Hf O O Hf O Hf O O O O O Hf O Hf O O O O O O O Hf O O O Hf Hf Hf O O Hf O Hf Hf O O O Hf Hf Hf O O O O O O Hf Hf Hf O O Hf O O O O O O Hf O O Tl Y O Y Y O Y O Tl O O O Y O O Y", "tags": "000101110101011001100000000101101110000000101101110011000101111110111101122221211211221121212222121122221221211221121212221111222112111211111212111111111111111111", "positions_angstrom": [[1.98, 3.914, 7.901], [7.871, 2.614, 8.019], [5.545, 5.747, 6.523], [5.549, 8.459, 10.513], [4.013, 0.08, 5.943], [1.073, -0.052, 12.128], [3.362, 4.951, 10.42], [1.913, 5.012, 11.16], [9.98, 6.447, 5.141], [7.867, 3.162, 12.584], [4.756, 4.007, 8.291], [9.155, 0.916, 14.066], [0.583, 4.335, 8.631], [7.404, 9.816, 9.452], [4.253, 9.076, 11.252], [0.914, 9.46, 8.881], [7.845, 2.907, 6.404], [1.432, 3.756, 12.071], [2.195, 10.258, 9.437], [8.814, 4.104, 5.883], [8.344, 1.584, 5.569], [6.611, 7.559, 8.2], [1.002, 4.284, 5.488], [5.262, 9.753, 6.559], [1.362, 9.98, 6.367], [8.335, 0.04, 6.091], [10.143, 5.045, 5.982], [7.511, 0.475, 10.594], [5.351, 8.254, 5.936], [4.695, 3.177, 14.108], [9.988, 10.088, 12.012], [2.798, 0.661, 8.195], [5.884, 4.238, 10.698], [8.777, 10.145, 13.122], [8.458, 8.837, 13.974], [9.176, 7.733, 5.78], [5.084, 4.227, 6.721], [10.095, 8.07, 7.076], [2.203, 3.553, 6.313], [0.196, 9.522, 7.432], [6.27, 3.27, 6.153], [4.989, 9.603, 8.146], [4.845, 1.623, 11.332], [9.394, 0.018, 7.346], [8.772, 1.451, 10.264], [4.502, 3.94, 9.887], [2.123, 1.965, 6.008], [2.783, 8.408, 13.607], [7.525, -0.071, 12.113], [4.959, 2.565, 12.627], [6.756, 10.362, 6.43], [8.835, 9.25, 5.162], [4.038, 8.193, 12.586], [6.224, 1.429, 10.506], [10.26, 2.956, 8.804], [2.582, 0.539, 6.595], [6.294, 7.138, 6.653], [3.137, 9.104, 10.075], [7.734, 7.048, 5.972], [5.214, 7.358, 15.862], [8.393, 4.09, 10.249], [7.304, 4.27, 11.505], [4.578, 1.815, 15.01], [1.766, 6.25, 12.156], [1.614, 0.557, 10.717], [10.331, 5.324, 7.584], [3.955, 2.443, 10.263], [0.802, 5.173, 9.964], [8.76, 2.789, 9.341], [1.306, 1.121, 13.175], [3.7, 4.014, 5.905], [6.141, 8.854, 9.068], [9.582, 4.428, 18.23], [1.447, 6.996, 22.14], [4.944, 0.313, 23.668], [10.196, 0.626, 21.841], [4.943, 3.12, 23.606], [7.011, 7.613, 17.815], [8.447, 1.746, 22.135], [1.612, 0.664, 18.156], [5.976, 3.956, 14.677], [1.444, 0.313, 23.663], [7.921, 4.704, 14.328], [8.799, 9.604, 19.486], [4.948, 8.373, 23.614], [4.948, 6.997, 22.144], [1.648, 9.026, 12.622], [8.355, 3.031, 15.478], [3.197, 9.661, 23.239], [1.508, 7.168, 20.036], [10.198, 9.663, 23.237], [1.464, 1.743, 19.965], [3.196, 0.627, 21.848], [8.447, 5.56, 23.665], [4.942, 5.559, 23.667], [6.7, 8.405, 21.662], [9.788, 1.698, 15.955], [10.196, 5.879, 21.846], [8.055, 0.727, 18.588], [5.716, 9.96, 16.003], [1.445, 5.559, 23.661], [3.196, 5.88, 21.845], [1.443, 3.12, 23.6], [6.696, 5.881, 21.852], [7.396, 5.581, 12.456], [3.19, 3.149, 21.65], [10.194, 4.409, 23.23], [3.324, 9.942, 17.982], [10.196, 8.4, 21.659], [4.579, 4.348, 18.852], [-0.116, 3.219, 19.508], [3.192, 4.41, 23.232], [4.945, 1.745, 22.138], [8.344, 2.218, 19.994], [6.74, 2.241, 17.877], [6.698, 9.663, 23.244], [2.749, 2.211, 17.639], [1.445, 1.745, 22.132], [6.896, 8.505, 19.594], [1.45, 8.371, 23.609], [8.445, 3.121, 23.604], [10.191, 3.151, 21.647], [8.526, 6.001, 17.846], [4.066, 8.923, 16.32], [-0.239, 8.165, 19.541], [0.964, 0.396, 16.242], [6.694, 3.154, 21.652], [6.696, 0.63, 21.854], [8.448, 8.372, 23.617], [2.383, 7.189, 14.577], [3.321, 7.416, 17.722], [6.694, 4.41, 23.236], [6.361, 3.328, 19.483], [3.011, 8.376, 19.413], [6.378, 10.241, 18.974], [8.451, 0.314, 23.665], [3.12, 3.148, 19.421], [9.969, 7.424, 17.731], [9.848, 4.852, 13.719], [6.947, 5.088, 18.701], [10.134, 1.702, 18.046], [3.205, 8.403, 21.658], [8.504, 7.046, 19.989], [8.448, 6.999, 22.145], [3.107, 9.629, 14.693], [1.217, 9.542, 19.29], [9.63, 7.014, 11.576], [1.548, 5.16, 14.046], [3.25, 3.83, 14.313], [5.149, 6.188, 17.831], [6.545, 1.611, 15.842], [8.017, 6.075, 15.84], [2.411, 1.579, 15.012], [0.619, 2.886, 14.995], [0.205, 8.424, 15.57], [4.858, 2.085, 20.069], [4.357, 0.137, 11.74], [4.99, 7.527, 19.84], [10.139, 2.77, 12.882], [1.518, 4.285, 19.537], [8.305, 0.316, 16.61], [7.152, 8.337, 15.71]]}, "run_times": ["melt and quench of 2 cells with the learned potential PET-MAD, 64 runs (162 atoms): 1,993 to 5,493 s each on 4 vCPUs (AMD EPYC, Intel Xeon).", "r²SCAN relaxation, 126 runs (162 atoms): 98 to 1,571 s each on 16 vCPUs (AMD EPYC, Intel Xeon).", "HSE06 single point, 3 runs (162 atoms): 834 to 1,563 s each on 16 vCPUs (Intel Xeon)."]}